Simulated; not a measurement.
{"formula": "Cu2MgSiTeSe3", "space_group": "Cm", "property": "Raman spectrum", "method": {"name": "harmonic modes at Γ, from force constants, Born charges and Raman tensors by perturbation theory in r²SCAN, with Placzek's formula for a powder's areas at 532 nm and 300 K, off resonance", "program": "The DFT code, with our own scripts for the modes, their symmetries and their areas", "known_error": "In our tests on 40 insulators, half of 110 measured Raman lines were met within 1.4%, and nine in ten within 7%; the line of largest area was the one that is measured strongest in 8 of 10 crystals (whose spectra we took from memory), and no efficiency was set against a measured one."}, "notes": ["Strongest means of largest area. Widths aren't calculated, and a narrow line may stand taller.", "Only a few kinds of bond are examined in naming a mode's motion, so it may also stretch others.", "The values leave out spin–orbit coupling.", "The remaining notes are on the crystal's structure and ground state.", "r²SCAN puts Cu's and Ag's filled d levels too high, so such a compound's gap is typically 0.6 to 1.1 eV too narrow, and can close."], "caution": "Some of these results are doubtful; see the notes after them.", "structure": {"cell": {"a": 8.221, "b": 8.182, "c": 6.846, "beta": 125.95}, "sites": [["Cu", "4b", 0, 0.2374, 0], ["Mg", "2a", 0.4959, 0, 0.4671], ["Si", "2a", 0.9797, 0, 0.4823], ["Te", "2a", 0.3571, 0, 0.7535], ["Se", "2a", 0.885, 0, 0.7397], ["Se", "4b", 0.3611, 0.2746, 0.2292]], "relaxed_in": "r²SCAN", "starting_structure": "a calculated one from the Open Quantum Materials Database"}, "values": {"lines_allowed_by_symmetry": 21, "strongest_line_cm-1": 197, "strongest_line_percent_of_area": 43, "strongest_line_efficiency_1e-9_per_cm_per_sr": 5800, "total_efficiency_1e-9_per_cm_per_sr": 14000, "lines": [{"frequency_cm-1": 57, "symmetry": "A′", "area_percent_of_strongest": "<1", "kinetic_energy_and_motion": "Te 32%, Cu 31%, Se 27%"}, {"frequency_cm-1": 61, "symmetry": "A″", "area_percent_of_strongest": "<1", "kinetic_energy_and_motion": "Se 53%, Cu 29%"}, {"frequency_cm-1": 68, "symmetry": "A″", "area_percent_of_strongest": 4, "kinetic_energy_and_motion": "Cu 68%, Se 17%"}, {"frequency_cm-1": 94, "symmetry": "A′", "area_percent_of_strongest": 9, "kinetic_energy_and_motion": "Cu 49%, Te 29%, Se 17%"}, {"frequency_cm-1": 96, "symmetry": "A″", "area_percent_of_strongest": 5, "kinetic_energy_and_motion": "Cu 60%, Se 33%"}, {"frequency_cm-1": 111, "symmetry": "A′", "area_percent_of_strongest": 1, "kinetic_energy_and_motion": "Se 48%, Mg 24%, Te 17%"}, {"frequency_cm-1": 143, "symmetry": "A′", "area_percent_of_strongest": "<1", "kinetic_energy_and_motion": "Cu 74%, Se 16%"}, {"frequency_cm-1": 159, "symmetry": "A′", "area_percent_of_strongest": 6, "kinetic_energy_and_motion": "Cu 37%, Se 34%, Te 27%"}, {"frequency_cm-1": 160, "symmetry": "A″", "area_percent_of_strongest": "<1", "kinetic_energy_and_motion": "Se 56%, Te 34%"}, {"frequency_cm-1": 167, "symmetry": "A″", "area_percent_of_strongest": 4, "kinetic_energy_and_motion": "Se 50%, Cu 46%; stretches Cu–Se"}, {"frequency_cm-1": 168, "symmetry": "A′", "area_percent_of_strongest": 8, "kinetic_energy_and_motion": "Se 72%, Cu 21%"}, {"frequency_cm-1": 180, "symmetry": "A″", "area_percent_of_strongest": 19, "kinetic_energy_and_motion": "Se 41%, Cu 38%, Te 20%; stretches Cu–Se"}, {"frequency_cm-1": 186, "symmetry": "A′", "area_percent_of_strongest": 33, "kinetic_energy_and_motion": "Se 56%, Cu 35%; stretches Cu–Se"}, {"frequency_cm-1": 197, "symmetry": "A″", "area_percent_of_strongest": 36, "kinetic_energy_and_motion": "Se 71%, Cu 26%; stretches Cu–Se"}, {"frequency_cm-1": 197, "symmetry": "A′", "area_percent_of_strongest": 100, "kinetic_energy_and_motion": "Se 84%"}, {"frequency_cm-1": 246, "symmetry": "A′", "area_percent_of_strongest": 5, "kinetic_energy_and_motion": "Mg 78%"}, {"frequency_cm-1": 260, "symmetry": "A″", "area_percent_of_strongest": 1, "kinetic_energy_and_motion": "Mg 80%, Se 20%"}, {"frequency_cm-1": 272, "symmetry": "A′", "area_percent_of_strongest": 1, "kinetic_energy_and_motion": "Mg 70%, Se 29%"}, {"frequency_cm-1": 366, "symmetry": "A″", "area_percent_of_strongest": "<1", "kinetic_energy_and_motion": "Si 82%, Se 17%; stretches Si–Se"}, {"frequency_cm-1": 367, "symmetry": "A′", "area_percent_of_strongest": "<1", "kinetic_energy_and_motion": "Si 86%"}, {"frequency_cm-1": 395, "symmetry": "A′", "area_percent_of_strongest": 1, "kinetic_energy_and_motion": "Si 83%; stretches Si–Se"}], "optical_modes_by_where_symmetry_allows_them": {"Raman and infrared": "12A′ + 9A″"}, "mean_electronic_permittivity": 7.74}, "ground_state": {"method": "r²SCAN", "program": "dft", "energy_above_hull_meV_per_atom": 49, "magnetic_order": "none"}, "notes_on_the_results": {"notes": ["A spectrum might not resolve the strongest and the line at 197.0 cm⁻¹. As one line, they would have an efficiency of 7829 × 10⁻⁹ per cm and steradian, but only vibrations that symmetry makes equal count as one line here.", "In the vibration at 197 cm⁻¹, with the largest move of an atom taken as 0.1 Å, the first-order changes of length include +0.08 Å for Si–Se (2.31 to 2.32 Å long), −0.07 to 0.00 Å for Cu–Se (2.42 to 2.43 Å long), +0.08 Å for Si–Te (2.51 Å long), −0.02 to −0.01 Å for Mg–Se (2.59 to 2.61 Å long) and −0.04 Å for Mg–Te (2.79 Å long).", "For the three strongest lines, the sites with at least 15% of the kinetic energy are: Se2 (52%) and Se1 (33%) in the A′ line at 197 cm⁻¹; Se2 (40%), Se1 (31%) and Cu (26%) in the A″ line at 197 cm⁻¹; Se2 (55%) and Cu (35%) in the A′ line at 186 cm⁻¹. An element's sites are numbered in the structure's order.", "With a least direct gap of only 1.12 eV in r²SCAN, the Raman strengths are rough, and in our test a gap of 1.2 eV gave ZnO the wrong strongest line. They grow fast as a gap narrows, so any error in the gap shows in them, and a laser of 2.33 eV that is near the real gap, or above it, gives other strengths, by resonance.", "Polar modes are given at their transverse frequencies, with only the Raman area that is scattered within about 15 cm⁻¹ of those. Their longitudinal and oblique waves scatter at other frequencies, up to 414 cm⁻¹, and are left out of the lines, the total and the shares.", "A separate calculation of its harmonic spectrum, by frozen waves, found no imaginary mode at its own wavevectors."]}, "run_times": {"this_property": ["r²SCAN DFPT Γ-point phonons, permittivity and Born charges with their ground state (8 atoms, 128 k-points, 432-point k-mesh for the density and further k-points of its own for the field's response): 2.3 min on 16 vCPUs (AMD EPYC).", "r²SCAN DFPT Raman tensors and χ⁽²⁾ with their ground state (8 atoms, 4×4×4 k-mesh, 648-point k-mesh for the density and further k-points of its own for the field's response): 9.5 min on 16 vCPUs (AMD EPYC).", "Together these used 3.1 vCPU-hours."]}}